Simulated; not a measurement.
{"formula": "KBeInF4", "space_group": "P2_1/m", "property": "spin–orbit splittings at the band edges", "method": {"name": "r²SCAN with spin–orbit coupling", "program": "dft", "known_error": "In our tests on 11 semiconductors with no atom heavier than tellurium, r²SCAN's split-off energies were typically 5% under the measured ones (in Carrier and Wei, arXiv:cond-mat/0403409), while its gaps are usually too narrow, and its spin splittings have had only one test against measurement (Sakano et al., arXiv:1205.3005)."}, "notes": ["The bands, and so the gap, were made self-consistent with spin–orbit coupling, with no atom moved.", "The crystal has an inversion, which with time reversal keeps every level twofold, so no band's spins are split.", "Coordinates of k are in the reciprocal axes of the conventional cell.", "The remaining notes are on the crystal's structure and ground state.", "The gap of a halide in r²SCAN+rVV10 is typically 25 to 35% too narrow, by our tests."], "caution": "The crystal's structure or ground state is in some doubt; see the notes after the results.", "values": {"r²SCAN_gap_without_the_coupling_eV": 1.46, "r²SCAN_gap_with_the_coupling_eV": 1.44, "valence_top_at": "zone-boundary point k = (0, 0, 0.5)", "conduction_bottom_at": "Γ", "valence_spin_splitting_meV": 0, "valence_spin_splitting_coefficient_α_eV_Å": 0, "conduction_spin_splitting_meV": 0, "conduction_spin_splitting_coefficient_α_eV_Å": 0}, "structure": {"cell": {"a": 4.698, "b": 5.53, "c": 8.247, "beta": 97.66}, "sites": [["K", "2e", 0.1567, 0.25, 0.1084], ["Be", "2e", 0.4628, 0.25, 0.78], ["In", "2e", 0.8364, 0.25, 0.5058], ["F", "2e", 0.1368, 0.25, 0.7855], ["F", "2e", 0.6289, 0.25, 0.952], ["F", "4f", 0.4458, 0.5304, 0.3244]], "relaxed_in": "r²SCAN+rVV10", "starting_structure": "a calculated one from the Alexandria database"}, "ground_state": {"method": "r²SCAN+rVV10", "program": "dft", "energy_above_hull_meV_per_atom": 49, "magnetic_order": "none"}, "notes_on_the_results": {"notes": ["Without the coupling, neither edge is a threefold level that lies clear of the other bands, so no split-off energy is given.", "The remaining notes are on the crystal's structure and ground state.", "The crystal's relaxation moved far from the starting structure.", "The crystal's strongest bonds, judged by their lengths, formed layers before its relaxation, and now form a three-dimensional network."]}, "run_times": {"this_property": ["r²SCAN single point (14 atoms, 40 k-points): 10 s on 4 vCPUs (Intel Xeon).", "r²SCAN single point (14 atoms, 200 k-points): 13 s on 16 vCPUs (Intel Xeon).", "r²SCAN single point with band energies (14 atoms, 40 k-points, bands at 99 k-points): 11 s on 16 vCPUs (Intel Xeon).", "r²SCAN single point with band energies (14 atoms, 40 k-points, bands at 20 k-points): 11 s on 4 vCPUs (Intel Xeon).", "r²SCAN+SOC single point with band energies (14 atoms, 40 k-points, with a search for the band edges over many further k-points): 11 s on 16 vCPUs (Intel Xeon).", "Together these used 11 vCPU-minutes."]}}